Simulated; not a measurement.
{"material": "amorphous SiO₂/largely crystalline HfO₂ with an oxide layer of 75% P and 25% Dy", "family": "dipole layers between amorphous silica and largely crystalline hafnia", "design": {"dopant": "Dy", "codopant": "P", "share": 75}, "added_cations_1e14_per_cm2": {"Dy": 1.81, "P": 5.44}, "method": "Learned potentials made this structure. NEP89 quenched the two films, and PET-MAD relaxed them, and then, with every mass set to 25 u, melted the middle of the stack at 5000 K, held it at 3200 K for 4.5 ps, cooled it to 1400 K in 9 ps and then to 100 K, and relaxed it. r²SCAN in our DFT code at 500 eV (PAW, Γ point, dipole correction) then relaxed it for up to 12 steps, towards 0.12 eV/Å. Atoms tagged 0 stayed where the potentials put them, and those tagged 2 moved as one body. The undoped stacks' and crystalline oxides' values were calculated beforehand in our DFT code, with the same PAW files. A threshold shift is the vacuum step of a blank, which is the same stack with a layer of HfO₂, less this stack's. The learned potential is poor for open 4f shells, so it melted Y in place of Dy, and only the DFT relaxation tells the two apart. There Dy is trivalent, with its 4f electrons held in the core, so their levels are left out of the gap. In trials with P alone, no chain of bonds joined the silica to the hafnia in 3 of 16 cells. The shift of such a cell is that of two separate faces with the oxide between them, and not of a bonded gate stack.", "check_against_measurements": "This method missed its check: for six elements, differences between mean shifts were 0.32 V off, where 0.25 was allowed and predicting no change gives 0.44. That supports a large change's direction, and not its size. The other quantities are unchecked. Measured with Dy alone, in other stacks: about −0.25 V from a 1 nm cap, of which an unknown share reached the interface (Van Elshocht et al., Journal of Vacuum Science and Technology B 27, 209, 2009). No measured shift was compared for P.", "limits": "There is no silicon channel, gate metal or fixed charge, and the layer was put at the interface by hand. The potentials have no explicit long-range electrostatics. PET-MAD's energies favour large dipoles more than r²SCAN's do, so it probably exaggerates differences between layers. The slab's free faces can set its gap. The melt's height is fixed by an assumed volume for each oxide, which the added thickness mostly repeats.", "note": "This is one small glass. Its step scatters from glass to glass by 0.6 to 1.2 V, depending on the layer, so only the mean of many is a prediction. A state's shares are as our DFT code divides it among the atoms, and another division would give other shares.", "caution": "Some of these results are doubtful; see the notes after them.", "zero_of_the_shifts": "The blank only adds HfO₂ to HfO₂, which should shift nothing, yet its vacuum step lies 0.26 ± 0.05 V from that of the stack with no layer, for an unknown cause. So the zero of these shifts is unsure by about that much, and those from the blank were mostly more negative than the measured ones.", "threshold_shift_of_all_cells_V": {"mean": -0.463, "standard_error": 0.103, "cells": 126, "mean_from_the_stack_with_no_layer": -0.189}, "r2SCAN": {"vacuum_step_hafnia_less_silica_eV": -1.672, "slab_gap_eV": 3.859, "highest_filled_state_shares": {"Si": 0.0, "O": 0.94, "Hf": 0.02, "Dy": 0.0, "P": 0.04}, "lowest_empty_state_shares": {"Si": 0.0, "O": 0.4, "Hf": 0.59, "Dy": 0.0, "P": 0.0}, "threshold_shift_V": 0.254, "largest_force_left_eV_per_angstrom": 0.111, "dopants": {"Dy": {"effective_coordination_number": 4.31, "oxygen_bond_angstrom": 2.182, "share_of_its_oxygens_on_Si": 0.0, "share_of_its_oxygens_on_Hf": 0.38}, "P": {"effective_coordination_number": 3.91, "oxygen_bond_angstrom": 1.534, "share_of_its_oxygens_on_Si": 0.09, "share_of_its_oxygens_on_Hf": 0.55}}, "Si_O_Si_bridges": 47, "oxygens_on_one_Si": 2, "O_O_bonds": 0}, "structure_from_the_learned_potentials": {"cell_angstrom": [10.5, 10.5, 30.0], "elements": "Si O O Si Si Si Si O O Si Si O Si O O O O O O Si O O Si O O O O Si O Si O Si O O O O O O Si O O O Si O Si O Si Si O Si O Si Si O O Si O O O O O O O Si O Si O O O O O O O O O Hf Hf Hf O O O Hf O Hf O Hf O Hf Hf Hf O O O Hf O O Hf Hf O O Hf Hf O O O Hf O O Hf O O Hf O O O O O Hf Hf O O Hf O O Hf O O Hf Hf O O O O O O O O O O O Hf O O O O O O Dy P O O P P O P O Dy O O O O O O O O O O O P P", "tags": "00011000001101010111011001100101111101110100111110001101111001001010101012121222221222212211211211212121112211121121212211221222211121121121112211111111111111111111111111", "positions_angstrom": [[0.76, 0.581, 5.856], [4.452, 4.374, 8.022], [8.65, 3.185, 6.745], [3.783, 3.596, 12.163], [10.064, 5.094, 10.255], [4.683, 7.5, 6.556], [5.706, 1.906, 5.949], [0.191, 9.733, 6.563], [2.17, 0.05, 5.204], [8.631, 1.666, 6.156], [6.247, 7.142, 10.562], [4.674, 7.088, 10.237], [9.533, 9.768, 7.705], [10.366, 7.45, 14.036], [4.379, 6.017, 5.943], [0.806, 4.298, 10.968], [1.183, 1.844, 6.781], [1.775, 0.372, 10.898], [7.667, 4.744, 13.622], [8.474, 1.088, 12.361], [5.341, 3.475, 5.684], [5.826, 10.307, 9.348], [6.23, 5.272, 13.1], [3.704, 10.429, 7.459], [3.813, 7.754, 7.911], [4.446, 10.227, 11.518], [10.481, 6.637, 9.986], [9.352, 4.511, 7.349], [2.787, 3.875, 6.045], [1.183, 4.912, 12.443], [4.206, 8.718, 5.565], [8.91, 4.22, 12.744], [10.312, 9.992, 9.134], [8.888, 5.054, 11.358], [8.564, 2.684, 12.429], [7.039, 0.585, 11.747], [7.197, 1.58, 5.406], [6.593, 8.604, 11.17], [3.246, 4.311, 9.129], [6.441, 6.058, 11.722], [8.646, 0.603, 7.398], [3.826, 4.022, 10.599], [1.56, 3.396, 6.993], [2.054, 3.38, 8.538], [3.357, 7.208, 9.343], [4.536, 1.028, 17.173], [0.982, 7.485, 10.962], [3.319, 0.836, 11.066], [2.245, 8.086, 10.107], [7.62, 7.162, 7.704], [9.89, 1.242, 5.163], [4.726, 0.668, 8.489], [5.99, 10.085, 10.972], [3.488, 2.007, 12.174], [8.622, 8.436, 7.701], [0.281, 10.226, 10.679], [7.139, 6.842, 9.234], [3.81, 1.389, 9.61], [2.551, 4.27, 12.987], [9.582, 4.357, 8.945], [0.354, 4.46, 6.714], [0.242, 8.813, 11.464], [4.675, 0.869, 5.229], [4.265, 4.461, 6.398], [9.678, 0.643, 11.403], [3.661, 10.243, 5.834], [2.614, 5.794, 9.16], [8.454, 5.859, 7.12], [1.459, 6.487, 12.15], [5.608, 1.663, 7.566], [5.162, 4.065, 12.873], [6.298, 7.531, 6.817], [10.204, 4.928, 21.207], [6.451, 1.49, 24.835], [2.24, 8.316, 21.06], [5.013, 1.488, 23.309], [0.507, 9.745, 17.808], [10.268, 4.984, 23.305], [6.125, 10.237, 23.022], [8.896, 4.983, 24.773], [3.599, 6.744, 22.83], [10.263, 1.488, 23.306], [0.804, 2.709, 18.597], [5.011, 8.49, 23.315], [3.597, 10.242, 22.827], [7.598, 10.237, 24.407], [8.858, 3.228, 22.822], [2.998, 6.49, 20.836], [7.601, 6.736, 24.407], [7.602, 3.233, 24.405], [1.573, 8.222, 18.216], [4.07, 6.82, 19.179], [3.64, 8.494, 24.787], [0.758, 3.117, 20.437], [7.468, 8.749, 20.695], [8.851, 6.738, 22.822], [5.976, 10.216, 20.466], [7.742, 3.062, 20.765], [1.199, 8.489, 24.834], [7.487, 5.593, 20.757], [2.348, 6.738, 24.412], [6.06, 6.932, 20.221], [6.134, 3.237, 23.014], [7.572, 0.982, 20.647], [10.242, 1.17, 15.965], [4.059, 3.215, 20.598], [0.885, 3.236, 23.014], [6.457, 4.984, 24.835], [9.216, 10.148, 20.604], [9.123, 9.508, 18.578], [6.204, 10.03, 18.536], [2.35, 3.236, 24.408], [3.893, 9.106, 17.078], [5.0, 8.47, 21.178], [0.878, 6.738, 23.021], [7.02, 7.229, 18.563], [0.876, 10.239, 23.021], [9.206, 6.554, 20.64], [2.346, 10.239, 24.411], [8.892, 8.488, 24.777], [10.005, 8.357, 21.219], [7.404, 8.926, 17.538], [3.641, 1.489, 24.783], [3.606, 3.235, 22.826], [3.044, 7.176, 17.32], [6.126, 6.739, 23.023], [1.205, 4.986, 24.834], [10.262, 8.489, 23.307], [5.017, 4.986, 23.31], [10.184, 6.911, 16.494], [2.317, 1.895, 20.886], [1.606, 5.542, 17.525], [8.848, 10.239, 22.82], [4.754, 5.272, 21.188], [4.861, 1.323, 21.236], [6.452, 8.487, 24.837], [10.021, 1.618, 21.225], [8.132, 10.313, 16.169], [1.199, 1.492, 24.836], [5.646, 3.216, 16.983], [2.417, 10.27, 20.892], [0.716, 10.33, 19.834], [3.645, 4.987, 24.779], [8.891, 1.483, 24.78], [8.68, 3.342, 19.159], [8.759, 0.571, 13.905], [4.699, 6.379, 16.468], [7.744, 3.76, 17.215], [3.567, 10.429, 17.724], [10.411, 4.454, 13.397], [5.996, 3.309, 20.02], [8.792, 0.967, 15.436], [0.082, 5.736, 17.438], [1.993, 7.317, 15.533], [4.296, 2.645, 17.219], [3.25, 2.953, 16.17], [1.102, 2.816, 16.61], [3.695, 10.327, 19.275], [6.56, 7.986, 15.909], [5.721, 6.308, 14.248], [2.307, 4.594, 20.558], [3.718, 2.934, 18.605], [2.161, 0.464, 17.383], [0.344, 9.147, 15.877], [7.086, 5.563, 16.243], [9.99, 4.464, 16.81], [9.941, 6.102, 18.774], [8.069, 2.287, 15.632], [6.054, 6.551, 15.771], [0.521, 7.731, 15.304]]}, "structure_after_r2SCAN": {"cell_angstrom": [10.5, 10.5, 30.0], "elements": "Si O O Si Si Si Si O O Si Si O Si O O O O O O Si O O Si O O O O Si O Si O Si O O O O O O Si O O O Si O Si O Si Si O Si O Si Si O O Si O O O O O O O Si O Si O O O O O O O O O Hf Hf Hf O O O Hf O Hf O Hf O Hf Hf Hf O O O Hf O O Hf Hf O O Hf Hf O O O Hf O O Hf O O Hf O O O O O Hf Hf O O Hf O O Hf O O Hf Hf O O O O O O O O O O O Hf O O O O O O Dy P O O P P O P O Dy O O O O O O O O O O O P P", "tags": "00011000001101010111011001100101111101110100111110001101111001001010101012121222221222212211211211212121112211121121212211221222211121121121112211111111111111111111111111", "positions_angstrom": [[0.76, 0.581, 5.856], [4.452, 4.374, 8.022], [8.65, 3.185, 6.745], [3.713, 3.539, 12.13], [10.029, 5.088, 10.272], [4.683, 7.5, 6.556], [5.706, 1.906, 5.949], [0.191, 9.733, 6.563], [2.17, 0.05, 5.204], [8.631, 1.666, 6.156], [6.208, 7.115, 10.539], [4.633, 7.091, 10.231], [9.533, 9.768, 7.705], [9.438, 7.24, 13.604], [4.379, 6.017, 5.943], [0.767, 4.304, 11.0], [1.183, 1.844, 6.781], [1.712, 0.367, 10.848], [7.543, 4.777, 13.618], [8.322, 1.102, 12.271], [5.341, 3.475, 5.684], [5.768, 10.214, 9.298], [6.102, 5.176, 12.974], [3.704, 10.429, 7.459], [3.813, 7.754, 7.911], [4.375, 10.19, 11.479], [10.436, 6.634, 10.008], [9.352, 4.511, 7.349], [2.787, 3.875, 6.045], [1.126, 4.904, 12.482], [4.206, 8.718, 5.565], [8.817, 4.24, 12.766], [10.265, 9.99, 9.148], [8.844, 5.022, 11.36], [8.481, 2.686, 12.474], [6.933, 0.643, 11.56], [7.197, 1.58, 5.406], [6.535, 8.572, 11.185], [3.235, 4.319, 9.114], [6.39, 5.936, 11.6], [8.646, 0.603, 7.398], [3.778, 4.008, 10.584], [1.56, 3.396, 6.993], [2.054, 3.38, 8.538], [3.319, 7.209, 9.335], [3.577, 0.909, 16.801], [0.921, 7.484, 10.994], [3.257, 0.808, 11.034], [2.202, 8.052, 10.137], [7.62, 7.162, 7.704], [9.89, 1.242, 5.163], [4.726, 0.668, 8.489], [5.912, 10.037, 10.922], [3.351, 1.969, 12.153], [8.622, 8.436, 7.701], [0.216, 10.232, 10.69], [7.123, 6.85, 9.223], [3.811, 1.386, 9.609], [2.534, 4.296, 12.962], [9.582, 4.357, 8.945], [0.354, 4.46, 6.714], [0.204, 8.828, 11.487], [4.675, 0.869, 5.229], [4.265, 4.461, 6.398], [9.61, 0.648, 11.429], [3.661, 10.243, 5.834], [2.588, 5.794, 9.126], [8.454, 5.859, 7.12], [1.326, 6.501, 12.229], [5.608, 1.663, 7.566], [5.166, 3.862, 12.765], [6.298, 7.531, 6.817], [9.145, 4.806, 20.851], [5.389, 1.341, 24.473], [1.21, 8.171, 20.657], [3.951, 1.34, 22.948], [-0.486, 9.668, 17.388], [9.206, 4.836, 22.943], [5.063, 10.089, 22.661], [7.834, 4.834, 24.412], [2.537, 6.596, 22.468], [9.201, 1.34, 22.945], [-0.126, 2.629, 18.276], [3.948, 8.342, 22.953], [2.535, 10.093, 22.465], [6.536, 10.089, 24.046], [7.795, 3.08, 22.46], [1.965, 6.353, 20.451], [6.539, 6.588, 24.046], [6.54, 3.085, 24.044], [0.644, 8.146, 17.748], [3.056, 6.66, 18.782], [2.578, 8.345, 24.425], [-0.29, 2.996, 20.103], [6.448, 8.649, 20.338], [7.789, 6.59, 22.461], [4.963, 10.097, 20.136], [6.703, 2.936, 20.436], [0.137, 8.34, 24.473], [6.444, 5.453, 20.386], [1.286, 6.59, 24.05], [5.0, 6.783, 19.857], [5.072, 3.088, 22.652], [6.555, 0.86, 20.319], [9.298, 0.928, 16.093], [3.02, 3.072, 20.222], [-0.178, 3.088, 22.652], [5.395, 4.836, 24.473], [8.204, 10.012, 20.229], [8.136, 9.379, 18.206], [5.209, 9.982, 18.21], [1.288, 3.088, 24.047], [2.976, 8.993, 16.691], [3.965, 8.321, 20.817], [-0.185, 6.59, 22.66], [6.007, 7.148, 18.252], [-0.187, 10.091, 22.659], [8.154, 6.426, 20.264], [1.284, 10.091, 24.049], [7.83, 8.34, 24.416], [8.97, 8.219, 20.857], [6.403, 8.853, 17.248], [2.579, 1.34, 24.422], [2.544, 3.086, 22.464], [2.088, 7.075, 16.898], [5.064, 6.591, 22.662], [0.142, 4.837, 24.473], [9.2, 8.341, 22.945], [3.955, 4.837, 22.949], [9.199, 6.731, 16.074], [1.287, 1.76, 20.512], [0.636, 5.439, 17.174], [7.786, 10.091, 22.459], [3.711, 5.132, 20.823], [3.814, 1.181, 20.879], [5.39, 8.339, 24.476], [9.013, 1.453, 20.875], [7.097, 10.231, 15.815], [0.137, 1.343, 24.474], [4.723, 3.061, 16.634], [1.395, 10.136, 20.49], [-0.293, 10.2, 19.432], [2.583, 4.839, 24.418], [7.829, 1.335, 24.418], [7.72, 3.198, 18.872], [8.352, 0.467, 13.79], [3.746, 6.316, 15.926], [6.822, 3.606, 16.914], [2.606, 10.305, 17.34], [10.342, 4.398, 13.436], [4.97, 3.159, 19.674], [7.974, 0.826, 15.264], [-0.888, 5.621, 17.079], [1.01, 7.173, 15.14], [3.355, 2.519, 16.845], [2.322, 2.856, 15.794], [0.189, 2.729, 16.303], [2.693, 10.203, 18.893], [5.669, 7.894, 15.616], [5.233, 6.183, 13.916], [1.263, 4.46, 20.211], [2.744, 2.81, 18.221], [1.211, 0.342, 16.975], [-0.694, 8.978, 15.459], [6.13, 5.461, 16.109], [9.035, 4.316, 16.508], [8.956, 6.025, 18.4], [7.337, 2.198, 15.323], [5.196, 6.453, 15.459], [-0.467, 7.565, 14.897]]}, "notes_on_the_results": {"known_limit": "Where our DFT code holds a lanthanide's 4f shell in the core, it uses pslibrary's PAW files with an added f projector. That projector was set by agreement with VASP, so a repeat in VASP isn't wholly independent. "}, "run_times": ["melt and quench of 2 cells with the learned potential PET-MAD, 64 runs (170 atoms): 3,767 to 6,128 s each on 4 vCPUs (AMD EPYC).", "r²SCAN relaxation in our DFT code, 128 runs (170 atoms): 126 to 942 s each on 16 vCPUs (AMD EPYC, Intel Xeon).", "HSE06 single point in our DFT code, 4 runs (170 atoms): 458 to 932 s each on 16 vCPUs (AMD EPYC, Intel Xeon)."]}